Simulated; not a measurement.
{"formula": "RuP4", "space_group": "P-1", "property": "relaxed structure and ground state", "method": {"name": "optB86b-vdW", "program": "VASP 6.6.1", "in_general": "The crystal is relaxed with density functional theory in VASP, a plane-wave PAW code, using optB86b-vdW, a nonlocal van der Waals functional, with spin. DFT starts from a learned potential's guess (PET-MAD or PET-OMat) where that lies near the starting structure, and from the starting structure too where the guess goes far. A few collinear magnetic orders are tried wherever a moment survives, and the relaxation keeps the starting symmetry unless such an order lowers it. All this is at 0 K, for perfectly ordered crystals, without zero-point energy, spin–orbit coupling or a Hubbard U. VASP gives the energies, forces and stresses, and our own optimiser moves the atoms and the cell, with the stress corrected for the finite cutoff."}, "values": {"volume_Å3_per_atom": 15.66, "density_g_per_cm3": 4.77, "formation_energy_eV_per_atom": -0.472, "band_gap_eV": 1.06, "least_direct_gap_eV": 1.25, "magnetic_order": "none"}, "structure": {"cell": {"a": 4.736, "b": 7.176, "c": 7.56, "alpha": 111.1, "beta": 90.39, "gamma": 100.49}, "sites": [["Ru", "1a", 0, 0, 0], ["Ru", "2i", 0.0587, 0.6264, 0.3285], ["P", "2i", 0.176, 0.1621, 0.7852], ["P", "2i", 0.204, 0.7038, 0.8755], ["P", "2i", 0.2721, 0.4266, 0.4513], ["P", "2i", 0.3394, 0.9137, 0.562], ["P", "2i", 0.3911, 0.1676, 0.2307], ["P", "2i", 0.4009, 0.6316, 0.1002]], "relaxed_in": "optB86b-vdW", "starting_structure": "a measured one from the Crystallography Open Database", "before_relaxation": {"space_group": "P-1", "cell": {"a": 4.713, "b": 7.145, "c": 7.519, "alpha": 111.08, "beta": 90.35, "gamma": 100.48}, "sites": [["Ru", "1a", 0, 0, 0], ["Ru", "2i", 0.0583, 0.6206, 0.3286], ["P", "2i", 0.178, 0.1622, 0.7852], ["P", "2i", 0.2048, 0.7039, 0.8751], ["P", "2i", 0.2729, 0.4271, 0.4511], ["P", "2i", 0.3405, 0.9144, 0.563], ["P", "2i", 0.3914, 0.1679, 0.2315], ["P", "2i", 0.4021, 0.6317, 0.099]]}}, "measured": ["Measured at an unlisted temperature: a = 4.713 Å, b = 7.145 Å, c = 7.519 Å, α = 111.08°, β = 90.35° and γ = 100.48° (Braun and Jeitschko, Zeitschrift für anorganische und allgemeine Chemie 445, 157, 1978; COD 1534314). The relaxed volume is 1.4% larger. In the measured cell, the relaxed fractional coordinates put every atom within 0.05 Å of its measured place."], "notes_on_the_results": {"notes": ["Relaxed RuP₄: space group P-1, 15 atoms in the primitive cell, 15.66 Å³ per atom, 4.77 g/cm³", "Neighbours: Ru1 and Ru2 have 6 P at 2.33 to 2.41 Å [RuP₆ octahedron, angles 78 to 99°]. P1, P2 and P3 have 2 P at 2.17 to 2.25 Å and 2 Ru at 2.33 to 2.41 Å. P4, P5 and P6 have 3 P at 2.17 to 2.31 Å and 1 Ru at 2.34 to 2.38 Å. The shortest Ru–Ru distance is 3.66 Å.", "Formation energy: −0.472 eV per atom, from hcp Ru (space group P6_3/mmc) and black P (space group Cmce; measured enthalpies usually start from red P or else from white P, which lies higher).", "Magnetism: no moments survive from a start with parallel spins.", "Band gap (optB86b-vdW): 1.06 eV, indirect, from a point near k = (−0.25, 0.35, 0.24) to a point near k = (−0.18, 0.06, 0.38). At their nearest, the two edges' k-points lie 0.26 Å⁻¹ apart. The least direct gap is 1.25 eV, at a point near k = (−0.22, 0.3, 0.23). Here k is in the reciprocal axes of the conventional cell."]}, "run_times": {"this_calculation": ["VASP, optB86b-vdW single point, 2 runs (15 atoms): 51 s (24 k-points, spin-polarised, light settings) and 61 s (96 k-points) on 32 vCPUs (AMD EPYC).", "The learned potential PET-OMat, finite-difference Hessian to precondition DFT's relaxation, 2 runs (15 atoms): 19 to 20 s each on 4 vCPUs (AMD EPYC).", "VASP, optB86b-vdW relaxation, 2 runs (15 atoms): 2.1 min (24 k-points, 4 steps) and 3.8 min (96 k-points, 3 steps) on 32 vCPUs (AMD EPYC).", "VASP, optB86b-vdW single point with band energies (15 atoms, 45 k-points, bands at 293 k-points): 3.5 min on 32 vCPUs (AMD EPYC).", "Together these used 6.1 vCPU-hours."]}}